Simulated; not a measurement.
{"formula": "Rb5Au3O2", "space_group": "Pbam", "property": "band gap under pressure", "method": {"name": "r²SCAN+rVV10, from cells of slightly less and more volume with the shape and atoms relaxed, at 0 K", "program": "dft", "known_error": "In our tests of r²SCAN on nine mostly stiff crystals without moments, the gap's dE/d ln V was on average 1.0 eV from the measured one and its dE/dP 7 meV per GPa, though a soft crystal's error per GPa can be many times that."}, "notes": ["The slopes leave out spin–orbit coupling, which can change them.", "The remaining notes are on the crystal's structure and ground state.", "In our tests on compounds of Rh, Ir, Pd, Pt or Au with oxygen or a halogen, the gap in r²SCAN+rVV10 was typically 30 to 50% narrower than HSE06's, which may itself be too wide.", "With spin–orbit coupling a gap in r²SCAN+rVV10 is usually too narrow, so it needn't be nearer the real one than the gap without."], "caution": "Some of these results are doubtful; see the notes after them.", "values": {"gap_slope_with_pressure_meV_per_GPa": null, "gap_slope_with_log_volume_eV": null, "least_direct_gap_slope_with_log_volume_eV": -0.46, "hydrostatic_bulk_modulus_GPa": 24.8}, "structure": {"cell": {"a": 7.267, "b": 14.175, "c": 5.615}, "sites": [["Rb", "2a", 0, 0, 0], ["Rb", "4g", 0.1113, 0.2642, 0], ["Rb", "4h", 0.1728, 0.6037, 0.5], ["Au", "2c", 0, 0.5, 0], ["Au", "4h", 0.1538, 0.8575, 0.5], ["O", "4g", 0.1773, 0.609, 0]], "relaxed_in": "r²SCAN+rVV10", "starting_structure": "a measured one from the Crystallography Open Database"}, "ground_state": {"method": "r²SCAN+rVV10", "program": "dft", "energy_above_hull_meV_per_atom": 12, "band_gap_eV": 1.11, "band_gap_with_spin_orbit_eV": 0.94, "magnetic_order": "none"}, "notes_on_the_results": {"notes": ["With 2% less and more volume (steps of 0.02 in ln V), and the shape and atoms relaxed, the pressure changes by +0.52 and −0.47 GPa, which is a bulk modulus of 24.8 GPa. Each 1% of volume changes a by 0.37%, b by 0.26% and c by 0.36%.", "The r²SCAN+rVV10 gap changes by +14 meV when squeezed and by −32 meV when stretched. Those make no single slope, as the bottom of the conduction bands moves to another k-point when squeezed. The squeezed side alone gives a dE/d ln V of −0.69 eV and the stretched side −1.62, and neither counts as a result.", "The least direct gap changes by +9 meV when squeezed and by −9 meV when stretched, so its dE/d ln V is −0.46 eV and its dE/dP is 18.7 meV per GPa.", "A slope of under 1 eV in the volume is within the method's error, so even its sign is unsure."]}, "run_times": {"this_property": ["r²SCAN+rVV10 relaxation in a fixed cell, 6 runs (20 atoms, 64 k-points): from 18 s (1 step) to 44 s (3 steps) on 16 vCPUs (Intel Xeon), summing to 3.2 min.", "r²SCAN+rVV10 single point with band energies, 3 runs (20 atoms): from 15 s (16 k-points, bands at 30 k-points) to 19 s (18 k-points, bands at 27 k-points) on 16 vCPUs (Intel Xeon), summing to 51 s.", "Together these used 64 vCPU-minutes."]}}